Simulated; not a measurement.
{"formula": "Cu2MnAl", "space_group": "Fm-3m", "property": "relaxed structure and ground state", "method": {"name": "vdW-DF2", "program": "VASP 6.6.1", "in_general": "The crystal is relaxed with density functional theory in VASP, a plane-wave PAW code, using vdW-DF2, a nonlocal van der Waals functional, with spin. DFT starts from a learned potential's guess (PET-MAD or PET-OMat) where that lies near the starting structure, and from the starting structure too where the guess goes far. A few collinear magnetic orders are tried wherever a moment survives, and the relaxation keeps the starting symmetry unless such an order lowers it. All this is at 0 K, for perfectly ordered crystals, without zero-point energy, spin–orbit coupling or a Hubbard U. VASP gives the energies, forces and stresses, and our own optimiser moves the atoms and the cell, with the stress corrected for the finite cutoff.", "caveats": ["This functional's exchange is a GGA's, which makes a magnetic insulator's gap far too narrow, or closes it. In our test rev-vdW-DF2 gave NiCl₂ 1.0 eV, where HSE06 gave 4.2."]}, "notes": ["This functional's exchange is a GGA's, which makes a magnetic insulator's gap far too narrow, or closes it. In our test rev-vdW-DF2 gave NiCl₂ 1.0 eV, where HSE06 gave 4.2."], "values": {"volume_Å3_per_atom": 13.93, "density_g_per_cm3": 6.23, "formation_energy_eV_per_atom": -0.11, "band_gap_eV": 0.0, "magnetic_order": "ferromagnetic", "net_spin_moment_μB_per_formula_unit": 3.53, "largest_atomic_spin_moment_μB": 3.43}, "structure": {"cell": {"a": 6.064}, "sites": [["Cu", "8c", 0.25, 0.25, 0.25], ["Mn", "4a", 0, 0, 0], ["Al", "4b", 0.5, 0.5, 0.5]], "relaxed_in": "vdW-DF2", "starting_structure": "a measured one from the Crystallography Open Database", "before_relaxation": {"space_group": "Fm-3m", "cell": {"a": 5.95}, "sites": [["Cu", "8c", 0.25, 0.25, 0.25], ["Mn", "4a", 0, 0, 0], ["Al", "4b", 0.5, 0.5, 0.5]]}}, "measured": ["Measured at an unlisted temperature: a = 5.950 Å (Wyckoff, The Structure of Crystals, second edition, 1931; COD 5910083). Cells that old were often given in kX units, and so may be 0.2% too short. The relaxed volume is 5.9% larger."], "notes_on_the_results": {"notes": ["Relaxed Cu₂MnAl: space group Fm-3m, 4 atoms in the primitive cell, 13.93 Å³ per atom, 6.23 g/cm³", "Neighbours: Cu has 4 Mn at 2.63 Å, 4 Al at 2.63 Å and 6 Cu at 3.03 Å. Mn has 8 Cu at 2.63 Å and 6 Al at 3.03 Å. Al has 8 Cu at 2.63 Å and 6 Mn at 3.03 Å.", "Formation energy: −0.110 eV per atom, from fcc Cu (space group Fm-3m), antiferromagnetic γ-Mn (space group I4/mmm, not its usual form) and fcc Al (space group Fm-3m).", "Magnetism: ferromagnetic, with a net moment of 3.53 μB per formula unit (μ₀M = 0.738 T). The moments within atomic spheres, whose radii are about 0.4 of each atom's shortest bond and so grow with it, are Cu 0.04, Mn 3.43, Al −0.06 μB.", "This is the lowest state found from five collinear starts. On the structure relaxed from parallel spins, rougher runs with fewer k-points give the states these energies in meV per Mn, by the share of Mn–Mn pairs that are opposed: parallel, 0; 1/3 at 4.29 Å and 1/3 at 6.06 Å, +50; 2/3 at 4.29 Å and none at 6.06 Å, +116; half at 4.29 Å and all at 6.06 Å, +173. With each relaxed and with the full k-points, the best other state of short period lies 80 meV per Mn higher. An order that turns over less often, as with two layers up and two down, or unevenly, as with one spin in four, lies closer to parallel spins, at +45 meV per Mn with the full k-points, but isn't counted as the best other state. The list leaves out further states, from +194 up.", "Band gap (vdW-DF2): none, so it is a metal. The density of states at the Fermi level, averaged over about 0.1 eV, is 0.35 per eV per atom. Its spin polarisation is 2%, in favour of the minority spin."]}, "run_times": {"this_calculation": ["VASP, vdW-DF2 single point, 6 runs (spin-polarised): from 25 s (4 atoms, 432 k-points, light settings) to 2.9 min (8 atoms, 392 k-points) on 16 vCPUs, summing to 6.8 min.", "VASP, vdW-DF2 single point, 3 runs (16 atoms, spin-polarised): from 97 s (128 k-points, light settings) to 2.4 min (196 k-points) on 32 vCPUs, summing to 6.0 min.", "The learned potential PET-OMat, finite-difference Hessian to precondition DFT's relaxation, 7 runs: from 9 s (4 atoms) to 16 s (8 atoms) on 4 vCPUs (Intel Xeon), summing to 79 s.", "VASP, vdW-DF2 relaxation, 5 runs (spin-polarised): from 99 s (4 atoms, 7×7×7 k-mesh, 3 steps) to 9.8 min (8 atoms, 245 k-points, 7 steps) on 16 vCPUs, summing to 25 min.", "VASP, vdW-DF2 relaxation, 2 runs (16 atoms, spin-polarised): 7.4 min (100 k-points, 5 steps) and 7.7 min (196 k-points, 3 steps) on 32 vCPUs (AMD EPYC).", "VASP, vdW-DF2 single point with band energies (4 atoms, 2,000 k-points, bands at 72 k-points, spin-polarised): 85 s on 16 vCPUs (Intel Xeon).", "Together these used 20 vCPU-hours."]}}